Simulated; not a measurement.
{"formula": "NiV(BO3)2", "space_group": "P-1", "property": "electric field gradients and quadrupole couplings", "method": {"name": "r²SCAN+U (U = 2.4 eV on Ni and 1 eV on V)", "program": "our DFT code", "known_error": "In our tests on 74 crystals, none a known magnet or with a U, 83 quadrupole couplings lay typically 10% from the measured ones, but small ones can be far off, and in four salts with nearly degenerate d orbitals Fe's Mössbauer splittings were mostly 1.6 to 3 times too large."}, "notes": ["The gradients are for atoms at rest. Vzz is the tensor's principal value of largest size. A coupling is the size of eQVzz/h, for the isotope's tabulated quadrupole moment Q (Stone, IAEA, INDC(NDS)-0833, 2021). A site's number counts its element's sites in the structure's order.", "The gradient at Ni is less sure than the known error says. In our repeats of gradients over 0.3 × 10²¹ V/m² that passed our other checks, our DFT code's and VASP's sizes differed by over a quarter at 17 of 48 sites of Ni and 12 of 44 of Ir, against 4% of all others.", "The gradients are those of the magnetic state, whose order, uneven filling of the orbitals or slight distortion can give a site a gradient or an asymmetry that the structure's symmetry forbids. Where it makes a site's atoms differ, the largest is given. An NQR line leaves out the hyperfine field of that order, which would split it.", "The remaining notes are on the crystal's structure and ground state.", "The crystal's structure is within 0.1 Å of space group R-3.", "In our tests on oxides, the gap in r²SCAN with a U missed measured ones by 0.5 eV on average, and was about as often too wide as too narrow.", "r²SCAN+U can choose the wrong magnetic order, or give one to a crystal that really has none.", "With a U, an order of the d orbitals can distort a crystal far more than it really does."], "caution": "The crystal's structure or ground state is in some doubt; see the notes after the results.", "values": {"sites": {"Ni": {"Vzz_1e21_V_per_m2": -1.27, "asymmetry": 0.27, "isotope": "61Ni", "quadrupole_coupling_size_MHz": 4.97, "highest_NQR_line_MHz": 2.52}, "V": {"Vzz_1e21_V_per_m2": 9.46, "asymmetry": 0.35, "isotope": "51V", "quadrupole_coupling_size_MHz": 11.9, "highest_NQR_line_MHz": 2.52}, "B": {"Vzz_1e21_V_per_m2": 2.81, "asymmetry": 0.05, "Vzz_axis": "at 90° to its shortest bond (to O)", "isotope": "11B", "quadrupole_coupling_size_MHz": 2.76, "highest_NQR_line_MHz": 1.38}, "O1": {"Vzz_1e21_V_per_m2": -5.69, "asymmetry": 0.69, "isotope": "17O", "quadrupole_coupling_size_MHz": 3.52, "highest_NQR_line_MHz": 0.98}, "O2": {"Vzz_1e21_V_per_m2": -7.1, "asymmetry": 0.49, "isotope": "17O", "quadrupole_coupling_size_MHz": 4.4, "highest_NQR_line_MHz": 1.26}, "O3": {"Vzz_1e21_V_per_m2": -6.88, "asymmetry": 0.43, "isotope": "17O", "quadrupole_coupling_size_MHz": 4.26, "highest_NQR_line_MHz": 1.23}}}, "structure": {"cell": {"a": 4.584, "b": 4.596, "c": 5.466, "alpha": 90.48, "beta": 114.58, "gamma": 119.59}, "sites": [["Ni", "1a", 0, 0, 0], ["V", "1g", 0, 0.5, 0.5], ["B", "2i", 0.4928, 0.2448, 0.7405], ["O", "2i", 0.1996, 0.466, 0.2607], ["O", "2i", 0.203, 0.2643, 0.7402], ["O", "2i", 0.4806, 0.9405, 0.742]], "relaxed_in": "r²SCAN+U (U = 2.4 eV on Ni and 1 eV on V)", "starting_structure": "a calculated one from the Open Quantum Materials Database"}, "ground_state": {"method": "r²SCAN+U", "program": "our DFT code", "energy_above_hull_meV_per_atom": 14, "magnetic_order": "antiferromagnetic"}, "notes_on_the_results": {"notes": ["By Löwdin's projections, B's p orbital along the axis of Vzz holds 0.50 electrons, and the two across it 0.64 each on average. These counts move charge from anions to cations, so they compare only between sites with like neighbours, and to about 0.03 electron. In our tests an imbalance of under 0.2 electron followed the gradient poorly.", "The remaining notes are on the crystal's structure and ground state.", "The crystal's relaxation began in space group R-3 with 10 atoms in the primitive cell, and didn't keep that symmetry.", "The electrons with a U may settle in several states, and this is the lowest that a search found in this cell."]}, "run_times": {"this_property": ["Our DFT code, r²SCAN+U single point with electric field gradients (20 atoms, 240 k-points, spin-polarised): 33 s on 16 vCPUs (AMD EPYC).", "Our DFT code, r²SCAN+U single point (20 atoms, 240 k-points, spin-polarised): 45 s on 16 vCPUs (AMD EPYC).", "Together these used 21 vCPU-minutes."]}}